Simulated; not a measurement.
{"material": "amorphous SiO₂/largely crystalline HfO₂ with an oxide layer of 50% La and 50% Tm", "family": "dipole layers between amorphous silica and largely crystalline hafnia", "design": {"dopant": "La", "codopant": "Tm", "share": 50}, "added_cations_1e14_per_cm2": {"La": 3.63, "Tm": 3.63}, "method": "Learned potentials made this structure. NEP89 quenched the two films, and PET-MAD relaxed them, and then, with every mass set to 25 u, melted the middle of the stack at 5000 K, held it at 3200 K for 4.5 ps, cooled it to 1400 K in 9 ps and then to 100 K, and relaxed it. r²SCAN in our DFT code at 500 eV (PAW, Γ point, dipole correction) then relaxed it for up to 12 steps, towards 0.12 eV/Å. Atoms tagged 0 stayed where the potentials put them, and those tagged 2 moved as one body. The undoped stacks' and crystalline oxides' values were calculated beforehand in our DFT code, with the same PAW files. A threshold shift is the vacuum step of a blank, which is the same stack with a layer of HfO₂, less this stack's. The learned potential is poor for open 4f shells, so it melted Lu in place of Tm, and only the DFT relaxation tells the two apart. There Tm is trivalent, with its 4f electrons held in the core, so their levels are left out of the gap.", "check_against_measurements": "This method missed its check: for six elements, differences between mean shifts were 0.32 V off, where 0.25 was allowed and predicting no change gives 0.44. That supports a large change's direction, and not its size. The other quantities are unchecked. No measured shift was compared for Tm.", "limits": "There is no silicon channel, gate metal or fixed charge, and the layer was put at the interface by hand. The potentials have no explicit long-range electrostatics. PET-MAD's energies favour large dipoles more than r²SCAN's do, so it probably exaggerates differences between layers. The slab's free faces can set its gap. The melt's height is fixed by an assumed volume for each oxide, which the added thickness mostly repeats.", "note": "This is one small glass. Its step scatters from glass to glass by 0.6 to 1.2 V, depending on the layer, so only the mean of many is a prediction. A state's shares are as our DFT code divides it among the atoms, and another division would give other shares.", "caution": "Some of these results are doubtful; see the notes after them.", "zero_of_the_shifts": "The blank only adds HfO₂ to HfO₂, which should shift nothing, yet its vacuum step lies 0.26 ± 0.05 V from that of the stack with no layer, for an unknown cause. So the zero of these shifts is unsure by about that much, and those from the blank were mostly more negative than the measured ones.", "threshold_shift_of_all_cells_V": {"mean": -0.441, "standard_error": 0.075, "cells": 128, "mean_from_the_stack_with_no_layer": -0.177}, "r2SCAN": {"vacuum_step_hafnia_less_silica_eV": -0.849, "slab_gap_eV": 4.235, "highest_filled_state_shares": {"O": 0.95, "Si": 0.01, "Hf": 0.02, "La": 0.01, "Tm": 0.01}, "lowest_empty_state_shares": {"O": 0.4, "Si": 0.0, "Hf": 0.54, "La": 0.04, "Tm": 0.01}, "threshold_shift_V": -0.117, "largest_force_left_eV_per_angstrom": 0.11, "dopants": {"La": {"effective_coordination_number": 5.71, "oxygen_bond_angstrom": 2.439, "share_of_its_oxygens_on_Si": 0.27, "share_of_its_oxygens_on_Hf": 0.77}, "Tm": {"effective_coordination_number": 4.98, "oxygen_bond_angstrom": 2.2, "share_of_its_oxygens_on_Si": 0.57, "share_of_its_oxygens_on_Hf": 0.62}}, "Si_O_Si_bridges": 42, "oxygens_on_one_Si": 13, "O_O_bonds": 0}, "HSE06_on_that_structure": {"vacuum_step_hafnia_less_silica_eV": -0.944, "slab_gap_eV": 5.338}, "structure_from_the_learned_potentials": {"cell_angstrom": [10.5, 10.5, 29.0], "elements": "O Si Si Si O O O Si O O O O O O O Si O O Si Si O O Si O O Si O O Si O Si O Si O Si O O O Si O O O O O Si Si O O O Si O O O O Si O O Si O O O O O Si O Si O Si Si Si O O O O Hf O O O Hf Hf O Hf O Hf Hf O O Hf O O O O Hf O O O O Hf Hf O O O Hf O O Hf O O O O Hf O Hf Hf O O Hf Hf Hf O O O O O O O O O Hf O O Hf Hf Hf Hf O O O O Hf O O O O O O O O O La Tm La La O O O O O La O Tm Tm Tm O", "tags": "00010101100101010011101101110001011110000001000010010101011110101100010112121211111222221212111212222222112122211212121121221211112122121122211111111111111111111111", "positions_angstrom": [[7.743, 0.365, 5.374], [9.655, 6.299, 7.992], [7.18, 1.645, 6.249], [8.747, 6.927, 10.971], [1.966, 5.513, 5.576], [2.638, 3.968, 9.472], [10.245, 7.582, 7.207], [2.577, 9.339, 10.127], [2.514, 0.458, 10.501], [6.762, 8.245, 5.179], [7.498, 1.3, 7.827], [0.598, 2.344, 10.839], [8.402, 5.485, 7.342], [9.076, 0.48, 16.752], [0.429, 5.288, 7.914], [10.317, 9.412, 11.659], [3.124, 0.401, 6.6], [3.268, 7.054, 7.338], [0.699, 9.45, 14.424], [2.909, 4.495, 10.973], [5.402, 6.949, 12.006], [9.973, 4.476, 5.622], [4.464, 7.072, 10.772], [6.136, 9.877, 12.38], [5.882, 6.712, 7.167], [0.683, 3.162, 12.26], [7.51, 7.945, 10.904], [7.107, 10.324, 9.971], [1.796, 0.036, 7.47], [5.55, 1.588, 6.049], [4.544, 6.226, 7.925], [1.547, 8.582, 11.15], [3.195, 3.532, 8.017], [9.321, 6.714, 9.487], [8.236, 4.285, 12.692], [0.553, 10.093, 12.962], [9.73, 3.577, 12.822], [1.057, 1.199, 8.365], [6.973, 10.341, 8.376], [4.412, 6.795, 5.04], [4.245, 4.676, 7.542], [9.366, 8.758, 5.188], [4.045, 2.17, 8.125], [3.074, 6.161, 10.985], [7.913, 9.271, 5.768], [8.308, 4.665, 5.945], [7.144, 5.593, 5.141], [2.264, 9.379, 8.516], [6.801, 9.635, 17.84], [2.872, 6.86, 5.76], [5.365, 10.351, 8.018], [5.003, 6.369, 9.44], [7.734, 9.245, 7.417], [4.33, 0.769, 16.509], [6.051, 6.814, 5.555], [8.445, 5.496, 11.603], [7.751, 3.126, 5.919], [7.335, 9.497, 11.395], [9.951, 7.707, 11.815], [3.989, 8.6, 10.41], [7.867, 5.006, 14.087], [1.903, 3.441, 7.005], [1.078, 5.576, 18.135], [0.908, 4.65, 6.482], [1.434, 4.603, 11.795], [5.178, 0.378, 15.125], [0.64, 10.018, 6.499], [0.274, 8.526, 6.008], [4.538, 0.976, 7.167], [1.022, 1.043, 10.003], [1.712, 7.989, 5.37], [8.761, 9.907, 12.013], [3.744, 4.604, 19.202], [2.145, 5.823, 22.139], [2.662, 2.49, 19.907], [10.118, 2.328, 21.932], [9.19, 5.204, 16.547], [2.146, 9.324, 22.142], [5.125, 3.619, 17.602], [2.137, 5.839, 19.752], [1.821, 10.31, 15.318], [5.421, 5.932, 19.777], [1.304, 5.107, 15.507], [3.611, 9.322, 23.539], [6.276, 0.58, 22.437], [7.391, 2.331, 22.14], [4.863, 5.829, 21.955], [6.276, 7.577, 22.438], [0.612, 2.259, 16.016], [4.906, 0.576, 23.912], [1.205, 7.918, 14.3], [7.722, 4.08, 23.956], [5.567, 0.474, 18.613], [2.856, 7.446, 16.581], [5.261, 6.047, 15.336], [7.388, 9.329, 22.142], [4.533, 1.365, 14.022], [3.611, 2.322, 23.539], [8.868, 2.328, 23.52], [10.16, 7.578, 23.887], [7.72, 0.58, 23.955], [10.116, 5.827, 21.932], [3.61, 5.823, 23.537], [4.863, 9.328, 21.956], [4.301, 2.1, 18.862], [0.174, 0.916, 17.84], [2.463, 7.572, 23.956], [6.64, 0.54, 20.274], [2.463, 4.073, 23.955], [4.906, 7.574, 23.912], [1.031, 0.573, 22.42], [3.651, 7.23, 19.779], [7.214, 5.6, 15.862], [1.031, 4.073, 22.417], [2.07, 0.567, 20.328], [2.463, 0.572, 23.96], [0.345, 4.003, 16.994], [8.868, 5.827, 23.52], [8.013, 9.282, 16.238], [6.401, 4.194, 20.31], [10.162, 4.074, 23.888], [1.472, 2.47, 18.345], [10.159, 0.577, 23.888], [4.906, 4.076, 23.913], [6.524, 7.505, 20.295], [4.864, 2.33, 21.956], [4.015, 9.597, 18.536], [1.493, 9.651, 17.997], [2.538, 9.126, 19.854], [1.165, 7.671, 20.237], [2.146, 2.321, 22.141], [3.257, 5.756, 15.506], [1.03, 7.574, 22.417], [8.867, 9.327, 23.52], [3.15, 9.401, 16.669], [7.39, 5.828, 22.14], [3.641, 3.769, 16.221], [9.353, 2.85, 17.861], [7.721, 7.577, 23.954], [6.276, 4.078, 22.438], [10.116, 9.327, 21.932], [9.601, 0.573, 19.453], [6.669, 2.098, 17.955], [8.972, 8.18, 17.645], [1.428, 4.053, 20.412], [4.624, 9.315, 15.058], [1.667, 2.479, 13.29], [6.787, 0.465, 15.337], [6.475, 3.698, 16.034], [8.323, 9.03, 19.743], [1.566, 6.823, 12.518], [0.205, 7.18, 16.508], [5.435, 1.833, 11.907], [3.296, 6.51, 13.721], [9.815, 9.167, 15.202], [4.027, 3.623, 11.662], [6.018, 5.455, 17.891], [10.485, 10.329, 10.296], [8.242, 2.537, 19.87], [7.287, 7.652, 15.236], [2.535, 2.081, 15.086], [7.966, 2.211, 16.255], [5.432, 7.63, 13.925], [7.166, 3.157, 12.277]]}, "structure_after_r2SCAN": {"cell_angstrom": [10.5, 10.5, 29.0], "elements": "O Si Si Si O O O Si O O O O O O O Si O O Si Si O O Si O O Si O O Si O Si O Si O Si O O O Si O O O O O Si Si O O O Si O O O O Si O O Si O O O O O Si O Si O Si Si Si O O O O Hf O O O Hf Hf O Hf O Hf Hf O O Hf O O O O Hf O O O O Hf Hf O O O Hf O O Hf O O O O Hf O Hf Hf O O Hf Hf Hf O O O O O O O O O Hf O O Hf Hf Hf Hf O O O O Hf O O O O O O O O O La Tm La La O O O O O La O Tm Tm Tm O", "tags": "00010101100101010011101101110001011110000001000010010101011110101100010112121211111222221212111212222222112122211212121121221211112122121122211111111111111111111111", "positions_angstrom": [[7.743, 0.365, 5.374], [9.655, 6.299, 7.992], [7.18, 1.645, 6.249], [8.627, 6.889, 10.94], [1.966, 5.513, 5.576], [2.6, 3.958, 9.454], [10.245, 7.582, 7.207], [2.488, 9.3, 10.142], [2.398, 0.409, 10.544], [6.762, 8.245, 5.179], [7.498, 1.3, 7.827], [0.476, 2.31, 10.815], [8.402, 5.485, 7.342], [8.846, 0.491, 16.703], [0.429, 5.288, 7.914], [10.206, 9.365, 11.612], [3.124, 0.401, 6.6], [3.268, 7.054, 7.338], [0.476, 9.425, 14.395], [2.807, 4.462, 10.97], [5.326, 6.866, 12.013], [9.973, 4.476, 5.622], [4.377, 7.029, 10.792], [6.019, 9.798, 12.353], [5.882, 6.712, 7.167], [0.535, 3.145, 12.226], [7.403, 7.921, 10.819], [7.055, 10.325, 9.967], [1.796, 0.036, 7.47], [5.55, 1.588, 6.049], [4.544, 6.226, 7.925], [1.409, 8.524, 11.099], [3.195, 3.532, 8.017], [9.289, 6.679, 9.487], [8.08, 4.268, 12.676], [0.434, 10.055, 12.917], [9.586, 3.592, 12.766], [1.057, 1.199, 8.365], [6.973, 10.341, 8.376], [4.412, 6.795, 5.04], [4.245, 4.676, 7.542], [9.366, 8.758, 5.188], [4.045, 2.17, 8.125], [2.991, 6.117, 10.988], [7.913, 9.271, 5.768], [8.308, 4.665, 5.945], [7.144, 5.593, 5.141], [2.264, 9.379, 8.516], [6.544, 9.685, 17.82], [2.872, 6.86, 5.76], [5.365, 10.351, 8.018], [4.951, 6.38, 9.446], [7.734, 9.245, 7.417], [4.067, 0.768, 16.499], [6.051, 6.814, 5.555], [8.259, 5.469, 11.568], [7.751, 3.126, 5.919], [7.231, 9.454, 11.369], [9.813, 7.661, 11.807], [3.888, 8.561, 10.47], [7.697, 4.963, 14.082], [1.903, 3.441, 7.005], [0.777, 5.606, 18.142], [0.908, 4.65, 6.482], [1.32, 4.562, 11.753], [4.922, 0.348, 15.131], [0.64, 10.018, 6.499], [0.274, 8.526, 6.008], [4.538, 0.976, 7.167], [0.93, 1.005, 9.998], [1.712, 7.989, 5.37], [8.656, 9.857, 11.986], [3.447, 4.653, 19.182], [1.808, 5.871, 22.131], [2.374, 2.534, 19.904], [9.781, 2.375, 21.924], [8.944, 5.228, 16.559], [1.809, 9.371, 22.134], [4.875, 3.648, 17.61], [1.837, 5.873, 19.759], [1.579, 10.281, 15.311], [5.112, 5.981, 19.749], [1.087, 5.11, 15.51], [3.275, 9.37, 23.531], [5.939, 0.627, 22.43], [7.054, 2.378, 22.132], [4.526, 5.876, 21.947], [5.939, 7.625, 22.43], [0.384, 2.265, 16.017], [4.57, 0.624, 23.904], [0.952, 7.879, 14.283], [7.385, 4.127, 23.948], [5.283, 0.5, 18.593], [2.604, 7.442, 16.595], [5.038, 6.067, 15.36], [7.052, 9.376, 22.135], [4.285, 1.309, 14.004], [3.274, 2.369, 23.532], [8.531, 2.375, 23.512], [9.824, 7.625, 23.879], [7.383, 0.628, 23.947], [9.78, 5.874, 21.924], [3.274, 5.87, 23.529], [4.526, 9.375, 21.948], [4.016, 2.132, 18.854], [-0.098, 0.944, 17.833], [2.126, 7.619, 23.948], [6.332, 0.575, 20.265], [2.127, 4.12, 23.947], [4.57, 7.621, 23.905], [0.695, 0.62, 22.412], [3.349, 7.273, 19.785], [6.988, 5.599, 15.849], [0.695, 4.12, 22.41], [1.766, 0.614, 20.317], [2.126, 0.62, 23.952], [0.103, 4.018, 16.996], [8.531, 5.874, 23.512], [7.787, 9.29, 16.228], [6.076, 4.232, 20.307], [9.825, 4.122, 23.88], [1.2, 2.5, 18.343], [9.822, 0.625, 23.88], [4.57, 4.124, 23.906], [6.213, 7.544, 20.295], [4.527, 2.377, 21.949], [3.738, 9.622, 18.55], [1.219, 9.665, 17.985], [2.235, 9.161, 19.854], [0.859, 7.708, 20.232], [1.809, 2.369, 22.134], [3.039, 5.782, 15.498], [0.694, 7.621, 22.41], [8.53, 9.374, 23.512], [2.89, 9.394, 16.687], [7.054, 5.875, 22.133], [3.412, 3.784, 16.216], [9.09, 2.852, 17.834], [7.385, 7.625, 23.946], [5.939, 4.126, 22.43], [9.78, 9.375, 21.924], [9.297, 0.601, 19.429], [6.393, 2.105, 17.921], [8.738, 8.233, 17.64], [1.125, 4.088, 20.409], [4.378, 9.292, 15.078], [1.472, 2.469, 13.299], [6.529, 0.455, 15.315], [6.222, 3.724, 16.035], [8.014, 9.068, 19.735], [1.407, 6.785, 12.499], [-0.048, 7.18, 16.489], [5.299, 1.781, 11.943], [3.128, 6.558, 13.715], [9.56, 9.186, 15.131], [3.888, 3.567, 11.682], [5.767, 5.49, 17.894], [10.375, 10.291, 10.244], [7.921, 2.552, 19.844], [7.084, 7.642, 15.235], [2.319, 2.072, 15.11], [7.716, 2.217, 16.204], [5.238, 7.639, 13.92], [7.042, 3.111, 12.277]]}, "notes_on_the_results": {"known_limit": "Where our DFT code holds a lanthanide's 4f shell in the core, it uses pslibrary's PAW files with an added f projector. That projector was set by agreement with VASP, so a repeat in VASP isn't wholly independent. "}, "run_times": ["melt and quench of 2 cells with the learned potential PET-MAD, 64 runs (164 atoms): 2,121 to 5,505 s each on 4 vCPUs (AMD EPYC, Intel Xeon).", "r²SCAN relaxation in our DFT code, 128 runs (164 atoms): 119 to 1,366 s each on 16 vCPUs (AMD EPYC, Intel Xeon).", "HSE06 single point in our DFT code, 4 runs (164 atoms): 464 to 1,400 s each on 16 vCPUs (AMD EPYC, Intel Xeon)."]}